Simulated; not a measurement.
{"formula": "Ba4P2O", "space_group": "Cmce", "property": "surface energy and band edges", "of": {"face": "(0 0 1)", "termination": "half a plane of Ba, with Ba at 1.43 Å beneath it as cut"}, "method": {"name": "r²SCAN+rVV10 on a slab, with HSE06 for the band edges that are marked so", "program": "dft", "known_error": "In our tests on ten faces, ionisation energies were on average 0.4 eV off in HSE06 and 0.8 in r²SCAN, and up to 1.1 and 1.7 too low (MgO), and seven faces' affinities 0.3 and 0.4 eV off on average, and up to 0.9 and 1.2; the surface energy is untested."}, "notes": ["The band edges are the crystal's own, and leave out the face's states in the gap.", "The cut leaves half of one plane on each side, and a face that ends in a whole plane can have very different values.", "The cut breaks 10.2 Ba–P (3.20 to 3.53 Å) and 3.4 Ba–O (2.59 Å) bonds per nm², for the two new faces together.", "The slab is bare and stoichiometric. A learned potential (PET-OMat) chose its cut and starting positions, from which r²SCAN+rVV10 relaxed it, with its middle held. A reconstruction may have been missed.", "The remaining notes are on the crystal's structure and ground state.", "The gap in r²SCAN+rVV10 is typically 20 to 30% too narrow, by our tests."], "caution": "Some of these results are doubtful; see the notes after them.", "structure": {"cell": {"a": 7.13, "b": 16.552, "c": 7.447}, "sites": [["Ba", "8e", 0.25, 0.0178, 0.25], ["Ba", "8f", 0, 0.1763, 0.9414], ["P", "8f", 0, 0.1351, 0.5214], ["O", "4a", 0, 0, 0]], "relaxed_in": "r²SCAN+rVV10", "starting_structure": "a calculated one from the Materials Project", "slab": {"atoms": 42, "thickness_A": 22.3, "surface_cell": {"a": 7.13, "b": 9.01, "gamma": 113.3}}}, "values": {"surface_energy_J_per_m2": 0.59, "ionisation_energy_eV": 2.02, "electron_affinity_eV": 0.82, "ionisation_energy_hse06_eV": 2.12, "electron_affinity_hse06_eV": 0.53, "gap_at_face_eV": 1.09, "empty_surface_states_below_conduction_bottom_eV": 0.11, "tensile_surface_stress_averaged_over_directions_N_per_m": -0.1, "outer_atoms_move_out_from_slab_middle_A": {"Ba": -0.44}}, "ground_state": {"method": "r²SCAN+rVV10", "program": "dft", "energy_above_hull_meV_per_atom": 0, "magnetic_order": "none"}, "notes_on_the_results": {"notes": ["The lowest of the face's empty states lies only 0.93 eV under the vacuum level, and so may reach well outside the face.", "The surface stress isn't converged with thickness: a thinner slab gives 0.4 N/m."]}, "run_times": {"this_property": ["The learned potential PET-OMat, first guess at the structure, which DFT may not use (14 atoms): 8 s on 4 vCPUs (Intel Xeon).", "The learned potential PET-OMat, screening and relaxations of candidate slabs, 4 runs (at most 128 atoms): from 38 s (1 face) to 4.9 min (13 faces) on 16 vCPUs (Intel Xeon), summing to 7.9 min.", "r²SCAN+rVV10 relaxation in a fixed cell, 8 runs (cell with vacuum): from 17 s (28 atoms, 9 k-points, 4 steps) to 97 s (84 atoms, 4 k-points, 5 steps) on 16 vCPUs (AMD EPYC), summing to 6.2 min.", "r²SCAN+rVV10 single point, 8 runs: from 10 s (14 atoms, 3×3×3 k-mesh) to 41 s (28 atoms, 4 k-points, cell with vacuum) on 4 vCPUs (AMD EPYC), summing to 3.3 min.", "r²SCAN+rVV10 single point, 9 runs: from 16 s (28 atoms, 24 k-points) to 63 s (84 atoms, 6 k-points, cell with vacuum) on 16 vCPUs, summing to 4.7 min.", "r²SCAN+rVV10 single point with band energies, 4 runs (cell with vacuum): from 46 s (42 atoms, 16 k-points, bands at 16 k-points) to 2.4 min (84 atoms, 6 k-points, bands at 14 k-points) on 16 vCPUs (AMD EPYC), summing to 5.2 min.", "r²SCAN+rVV10 single point with band energies, 2 runs (14 atoms, bands at 1 k-point): 10 s (3×3×3 k-mesh) and 13 s (36 k-points) on 4 vCPUs (AMD EPYC).", "HSE06 single point with band energies (14 atoms, 36 k-points, bands at 1 k-point): 31 s on 16 vCPUs (AMD EPYC).", "HSE06 single point, 3 runs (28 atoms, cell with vacuum): from 6.5 min (9 k-points) to 12 min (4 k-points) on 16 vCPUs (AMD EPYC), summing to 25 min.", "HSE06 single point (56 atoms, 2 k-points, cell with vacuum): 28 min on 32 vCPUs (AMD EPYC).", "Together these used 28 vCPU-hours.", "These runs were for 4 cuts of its faces together."]}}